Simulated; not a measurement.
{"formula": "Pt3Ge", "space_group": "I4/mcm", "property": "surface energy and work function", "of": {"face": "(0 0 1)", "termination": "half a plane of Pt, with PtGe at 2.00 Å beneath it as cut"}, "method": {"name": "r²SCAN on a slab", "program": "dft", "known_error": "In our r²SCAN tests, work functions were 0.2 eV too low on average and up to 0.7 (37 faces of 16 crystals), and five elements' mean surface energies within 21% of measurement; compounds' are untested."}, "notes": ["The surface stress is rough: in our test on one face of a metal, it went from 0.8 to 1.9 N/m with the mesh and the thickness.", "The cut leaves half of one plane on each side, and a face that ends in a whole plane can have very different values.", "The cut breaks 45.8 Pt–Pt (2.83 to 2.99 Å) and 13.1 Pt–Ge (2.50 Å) bonds per nm², besides 13.1 Pt–Ge (3.13 Å) contacts, for the two new faces together.", "The slab is bare and stoichiometric. A learned potential (PET-OMat) chose its cut and starting positions, from which r²SCAN relaxed it, with its middle held. A reconstruction may have been missed, and no other thickness was tried.", "The values leave out spin–orbit coupling.", "The remaining notes are on the crystal's structure and ground state.", "A real form can lie above another if it is made at high pressure or temperature. DFT can also misrank two forms, as r²SCAN puts rutile above anatase, and hcp Co above bcc."], "caution": "The crystal's structure or ground state is in some doubt; see the notes after the results.", "values": {"surface_energy_J_per_m2": 1.72, "work_function_eV": 5.17, "tensile_surface_stress_averaged_over_directions_N_per_m": 0.4, "outer_atoms_move_out_from_slab_middle_A": {"Pt": -0.43}}, "structure": {"cell": {"a": 5.531, "c": 7.989}, "sites": [["Pt", "4a", 0, 0, 0.25], ["Pt", "8h", 0.1914, 0.6914, 0], ["Ge", "4b", 0, 0.5, 0.25]], "relaxed_in": "r²SCAN", "starting_structure": "a calculated one from the Materials Project", "slab": {"atoms": 24, "thickness_A": 12.0, "surface_cell": {"a": 5.53, "b": 5.53, "gamma": 90.0}}}, "ground_state": {"method": "r²SCAN", "program": "dft", "energy_above_hull_meV_per_atom": 13, "magnetic_order": "none"}, "notes_on_the_results": {"notes": ["Another cut of this face gives 1.85 J/m², as the mean of its two sides.", "The remaining notes are on the crystal's structure and ground state.", "Another structure of this formula, one built by analogy with a form of Pt₃Si, in space group C2/m, lies 11 meV per atom below the crystal.", "Spin–orbit coupling takes the ground state's density of states at the Fermi level from 0.17 to 0.20 per eV per atom."]}, "run_times": {"this_property": ["The learned potential PET-OMat, first guess at the structure, which DFT may not use (8 atoms): 7 s on 4 vCPUs (Intel Xeon).", "The learned potential PET-OMat, screening and relaxations of candidate slabs, 3 runs (at most 112 atoms): from 41 s (1 face) to 3.2 min (12 faces) on 16 vCPUs, summing to 5.0 min.", "r²SCAN relaxation in a fixed cell, 5 runs (cell with vacuum): from 57 s to 3.7 min (both of those: 24 atoms, 49 k-points, 4 steps) on 16 vCPUs, summing to 12 min.", "r²SCAN single point, 6 runs: from 25 s to 68 s (both of those: 24 atoms, 100 k-points, cell with vacuum) on 16 vCPUs (AMD EPYC), summing to 4.4 min.", "r²SCAN single point, 3 runs (8 atoms): from 40 s (1,700 k-points) to 62 s (1,500 k-points) on 4 vCPUs (AMD EPYC), summing to 2.4 min.", "Together these used 6.0 vCPU-hours.", "These runs were for 5 cuts of its faces together."]}}